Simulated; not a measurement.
{"subject": "Segregation of B in place of Si to the coincidence interface of Si-terminated CoSi2(111) with bcc Ta(110)", "series": ["Guests in place of Si at the coincidence interface of Si-terminated CoSi2(111) with bcc Ta(110), in which the guest changes", "B in place of Si at the interfaces of CoSi2 (fluorite), in which the other material or the faces that meet changes"], "method": "Plane-wave PAW r²SCAN, at a cutoff of 510 eV, with no spin–orbit coupling, zero-point energy or entropy. The periodic cell has 184 sites and one guest for every 1.22 nm² of the interface, 9.9 Å from its images. Its size is fixed, and its second interface, whose atoms are held, is 12.5 Å away across the CoSi2. The learned potential PET-MAD proposed forms at the interface from 65 starts. r²SCAN relaxed 6 of those forms, mostly the likeliest to be lowest. The perfect crystal, in a cell of 96 sites, was searched likewise. Throughout, the perfect crystal included, the guest replaces one Si atom. It may prefer another sort of site, which isn't compared here. A guest beside a vacancy wasn't tried, and a large one may lie lower there. Nor was it tried on the sites of the Ta or inside that, where it may lie lower. Relaxations ran to 0.015 eV/Å, looser than the program's default, on 4 k-points with a Gaussian smearing of 0.25 eV. Each energy is a single point on 23 k-points, at a smearing of 0.15 eV, with a search for lower electronic states, extrapolated to no smearing. In those the program solves a few k-points and interpolates to the rest, which isn't its default, and the search's trials take a coarser mesh. The other cells' meshes are about as dense. The other methods are such single points on r²SCAN's lowest structures, scaled to their own volume of CoSi2: PBEsol (390 eV, lengths × 0.9993) and RPBE (390 eV, lengths × 1.0144). Neighbours are an element's atoms up to 1.25 times as far as its nearest. A segregation energy is a form's energy less that of the guest's lowest form in the perfect crystal, so a negative one means that the interface binds it. Whether the guest would dissolve or precipitate isn't tested.", "known_errors": "In our tests on 6 cases at interfaces, twice the area moved the lowest segregation energy by 0.04 eV on average (8% of the mean size, and at most 0.11 eV), and the change in the work of separation by 0.07 eV on average (8% of the mean size, and at most 0.18 eV). Harder searches on other potentials found a form over 0.05 eV lower, in the bulk or at the interface, in none of 20 random cases, and on the faces in 4 of 20. None of those tests had a compound wire or SiO2. ", "lab_check": "Too few measurements could be compared to pass or fail our segregation energies at interfaces. Against the only one, a loosely measured enthalpy at Al's interface with Al₂O₃, r²SCAN bound the guest too weakly, by 57% of the measured size.", "clean_interface": {"method": "r²SCAN", "surface_cells_of_wire_and_partner": [5, 8], "angle_between_their_shortest_lattice_vectors_deg": 24.7, "wire_strain_percent": 0, "partner_principal_strains_percent": [0.5, -1.5], "wire_thickness_A": 12.5, "partner_thickness_A": 9.2, "wire_atoms_in_a_full_layer": 30, "wire_atoms_added_at_the_interface": 0, "wires_outer_layers": [{"atoms": 30, "spacing_from_the_partners_first_layer_A": 2.74}], "pairs_across_the_interface": {"Co-Ta": {"shortest_A": 2.75, "within_3.55_A": {"pairs_per_nm2": 21.3, "mean_A": 3.1}}, "Si-Ta": {"shortest_A": 2.46, "within_3.37_A": {"pairs_per_nm2": 26.2, "mean_A": 2.78}}}, "a_layer_of_the_wire": "It has 3 planes, over which its values are means. The outermost plane is 2.08 Å from the partner's first layer.", "work_of_separation_J_m2": 3.91, "work_of_parting_one_layer_within_the_wire_J_m2": 3.05, "found_by": "learned potentials' searches over translations and the number of the wire's formula units, with the lowest forms relaxed in r²SCAN. The orientation and termination were chosen, and the interface was kept sharp."}, "in_the_perfect_crystal": [{"form": "in place of Si", "r²SCAN": {"site_without_the_guest": {"neighbours": "4 Co at a mean 2.30 Å and 6 Si at a mean 2.66 Å", "Voronoi_volume_A3": 13.5}, "guest_off_that_site_A": 0.49, "guest_to_neighbours_A": {"Co": [1.98, 2.11, 2.11, 2.12], "Si": [2.33, 2.33, 2.33]}, "guest_Voronoi_volume_A3": 10.9, "largest_move_of_the_host_A": 0.44, "guest_Bader_charge_e": -0.28}}], "at_the_interface": [{"form": "in place of Si, 1.5 Å from the plane (the roomiest site)", "such_places_per_nm2": 1.63, "r²SCAN": {"site_without_the_guest": {"neighbours": "3 Co at a mean 2.27 Å, 3 Si at a mean 2.60 Å and 2 Ta at a mean 2.66 Å", "Voronoi_volume_A3": 13.8}, "guest_off_that_site_A": 0.81, "guest_to_neighbours_A": {"Co": [1.91, 1.93, 2.0], "Si": [2.18, 2.25], "Ta": [2.35]}, "guest_Voronoi_volume_A3": 10.4, "largest_move_of_the_host_A": 1.01, "guest_Bader_charge_e": -0.55, "segregation_energy_eV": -1.45}}, {"form": "in place of Si, 1.0 Å from the plane", "such_places_per_nm2": 1.63, "r²SCAN": {"site_without_the_guest": {"neighbours": "3 Co at a mean 2.27 Å, 3 Si at a mean 2.55 Å and 3 Ta at a mean 2.67 Å", "Voronoi_volume_A3": 12.9}, "guest_to_neighbours_A": {"Co": [2.12, 2.13, 2.39], "Si": [2.33, 2.49, 2.65], "Ta": [2.41, 2.42, 2.69]}, "guest_Voronoi_volume_A3": 11.5, "largest_move_of_the_host_A": 0.16, "guest_Bader_charge_e": -0.75, "segregation_energy_eV": -1.08}}, {"form": "in place of Si, 1.0 Å from the plane", "such_places_per_nm2": 1.63, "r²SCAN": {"site_without_the_guest": {"neighbours": "3 Co at a mean 2.27 Å, 3 Si at a mean 2.59 Å and 3 Ta at a mean 2.68 Å", "Voronoi_volume_A3": 13.1}, "guest_to_neighbours_A": {"Co": [2.1, 2.11, 2.42], "Si": [2.35, 2.67, 2.68], "Ta": [2.41, 2.41, 2.67]}, "guest_Voronoi_volume_A3": 11.7, "largest_move_of_the_host_A": 0.17, "guest_Bader_charge_e": -0.74, "segregation_energy_eV": -0.97}}, {"form": "off its site, 0.3 Å from the plane, with one Si site left empty 1.8 Å away", "such_places_per_nm2": 1.63, "r²SCAN": {"site_without_the_guest": {"neighbours": "3 Co at a mean 2.25 Å, 2 Ta at a mean 2.65 Å and 3 Si at a mean 2.60 Å", "Voronoi_volume_A3": 13.6}, "guest_off_that_site_A": 1.78, "guest_to_neighbours_A": {"Co": [1.98, 2.05], "Ta": [2.21, 2.25, 2.62, 2.63], "Si": [2.29, 2.34, 2.67]}, "guest_Voronoi_volume_A3": 9.9, "largest_move_of_the_host_A": 1.23, "guest_Bader_charge_e": -0.91, "segregation_energy_eV": -0.97}}, {"form": "in place of Si, 1.0 Å from the plane", "such_places_per_nm2": 1.63, "r²SCAN": {"site_without_the_guest": {"neighbours": "3 Co at a mean 2.30 Å, 4 Ta at a mean 2.81 Å and 3 Si at a mean 2.65 Å", "Voronoi_volume_A3": 13.5}, "guest_to_neighbours_A": {"Co": [2.02, 2.31, 2.38], "Ta": [2.31, 2.5, 2.86], "Si": [2.55, 2.69, 2.85]}, "guest_Voronoi_volume_A3": 12.3, "largest_move_of_the_host_A": 0.28, "guest_Bader_charge_e": -0.73, "segregation_energy_eV": -0.57}}, {"form": "in place of Si, 2.4 Å from the plane (the tightest site)", "such_places_per_nm2": 1.63, "r²SCAN": {"site_without_the_guest": {"neighbours": "4 Co at a mean 2.26 Å and 5 Si at a mean 2.55 Å", "Voronoi_volume_A3": 12.5}, "guest_off_that_site_A": 0.41, "guest_to_neighbours_A": {"Co": [2.03, 2.04, 2.04], "Si": [2.22, 2.25, 2.59, 2.72]}, "guest_Voronoi_volume_A3": 11.3, "largest_move_of_the_host_A": 0.18, "guest_Bader_charge_e": -0.29, "segregation_energy_eV": -0.57}}], "lowest_form": {"segregation_energy_eV": {"r²SCAN": -1.45, "PBEsol": -1.34, "RPBE": -1.2}, "agreement": "The methods agree on the sign. In r²SCAN, PBEsol and RPBE the interface binds the guest. They span 0.25 eV, or 17% of the largest."}, "cohesion": {"method": "The cell is parted between its two materials by 13 Å of vacuum, with a dipole correction, and relaxed. The change in the work of separation is the guest's energy on the faces less that in its lowest form at the interface (Rice and Wang's measure), so a positive one strengthens it and a negative one embrittles it. This is ideal brittle parting, with no plasticity, and it matters only as far as the guest gathers there. r²SCAN relaxed 9 of the potential's forms on the faces. The two materials stay joined at the cell's second interface.", "lab_check": "This sort missed its lab check, of the sign of a guest's effect on adhesion. With the guest in the lowest form that counted on either face, r²SCAN (in some cases r²SCAN+rVV10) had the right sign in 12 of 13 cases where it lowers a measured adhesion, and in 6 of 11 where it raises one (3 of 11 before we found values on oxides' faces unsound, and stopped counting them). With the guest kept on the wire's face those were 9 of 13 and 9 of 11. Most of the measurements are loose, and a bare face can be far more reactive than a real one.", "with_the_guest_on_the_face_of_the_wire": {"form": "in place of Si, 3.6 Å beneath the outermost plane of the face of CoSi2", "r²SCAN": {"site_without_the_guest": {"neighbours": "4 Co at a mean 2.30 Å and 6 Si at a mean 2.66 Å", "Voronoi_volume_A3": 13.5}, "guest_off_that_site_A": 0.7, "guest_to_neighbours_A": {"Co": [1.99, 2.01, 2.02, 2.03], "Si": [2.32, 2.33, 2.44]}, "guest_Voronoi_volume_A3": 10.1, "largest_move_of_the_host_A": 1.01, "guest_Bader_charge_e": -0.24, "change_in_work_function_eV": -0.11, "segregation_energy_eV": -0.82}, "change_in_work_of_separation_eV_per_guest": {"r²SCAN": 0.62, "PBEsol": 0.64, "RPBE": 0.56}, "at_this_coverage": {"r²SCAN": {"J_m2": 0.08, "percent_of_the_clean_work": 2.1}}, "agreement": "The methods agree on the sign. In r²SCAN, PBEsol and RPBE it raises the work of separation of the interface. They span 0.08 eV, or 12% of the largest."}, "with_the_guest_on_the_face_of_the_other_material": {"form": "0.6 Å beyond the outermost plane of the face of Ta, with one Si site left empty on the other face", "r²SCAN": {"site_without_the_guest": {"neighbours": "3 Co at a mean 2.27 Å and 3 Si at a mean 2.60 Å"}, "guest_to_neighbours_A": {"Ta": [2.13, 2.13, 2.3, 2.3, 2.64]}, "largest_move_of_the_host_A": 0.45, "guest_Bader_charge_e": -1.46, "change_in_work_function_eV": 0.06, "segregation_energy_eV": -0.57}, "change_in_work_of_separation_eV_per_guest": {"r²SCAN": 0.88, "PBEsol": 1.14, "RPBE": 0.6}, "at_this_coverage": {"r²SCAN": {"J_m2": 0.12, "percent_of_the_clean_work": 2.9}}, "agreement": "The methods agree on the sign. In r²SCAN, PBEsol and RPBE it raises the work of this parting, which isn't the easiest. They span 0.54 eV, or 47% of the largest."}, "notes_on_the_results": {"doubts": ["The clean CoSi2 parts more easily within itself, so this isn't where the joint would break, and its own atoms may also gain by staying on the other face."]}}, "structure": {"about": "The lowest form at the interface, relaxed in r²SCAN, in Å, from the guest outwards. The interface is normal to z.", "cell": [[-7.517, 6.51, 0.0], [-11.276, -6.51, 0.0], [-0.964, 0.366, 21.66]], "atoms": "B 0.00 0.00 0.00; Co 1.64 0.99 0.05; Co -1.82 0.65 -0.02; Co -0.40 -1.95 -0.08; Si 1.62 -1.12 -0.94; Si -0.20 2.04 -0.93; Ta -0.04 -0.20 2.34; Si -2.32 -1.26 -1.08; Si 1.63 1.00 -2.50; Si -0.31 -2.21 -2.47; Si -2.11 0.96 -2.44; Si 1.44 -3.16 0.46; Si -2.14 2.80 0.45; Ta 0.16 2.62 2.40; Si 3.59 -0.15 0.51; Si 1.70 3.28 0.48; Co 1.61 -1.16 -3.20; Ta -2.53 1.11 2.58; Ta 2.54 -1.41 2.50; Co -0.25 2.09 -3.20; Ta -0.24 -3.00 2.50; Si -2.14 -3.30 0.48; Si -3.94 0.05 0.56; Ta 2.85 1.50 2.41; Si -0.28 -0.10 -4.05; Ta -2.81 -1.73 2.42; Si 3.41 2.08 -1.10; Co -2.20 -1.18 -3.31; Co 3.52 -2.36 -0.01; Co -0.42 4.27 0.09; Si -0.31 -4.36 -0.92; Si -4.08 2.04 -0.94; Co -4.19 -2.23 0.02; Si 3.48 -2.27 -2.43; Si -0.32 4.23 -2.38; Ta 1.43 0.63 4.79; Ta -1.38 -0.99 4.81; Co 3.48 2.04 -3.38; Si -4.08 -2.26 -2.48; Ta -1.13 1.87 4.86; Ta -2.39 4.01 2.61; Si 3.48 -0.12 -4.07; Si 1.59 3.14 -4.10; Co 5.28 1.18 -0.11; Si 1.62 -3.33 -3.96; Co -0.29 -4.40 -3.18; Co 3.24 4.34 -0.70; Ta 1.19 -2.21 4.86; Co -4.02 2.05 -3.16; Si -2.16 3.15 -3.98; Si 5.33 -1.15 -0.93; Si 1.33 5.44 -0.87; Si -2.17 -3.34 -4.06; Si -4.01 -0.06 -4.13; Si 1.61 -1.13 -5.52; Co -2.16 -5.47 -0.03; Ta 3.22 4.32 2.41; Si -0.27 2.06 -5.53; Si 5.34 1.02 -2.48; Ta 0.58 5.41 2.51; Ta -5.44 -0.61 2.47; Ta 5.45 0.23 2.53; Si 4.95 3.42 0.32; Si -4.08 -4.35 -0.95; Co -5.96 1.07 0.00; Ta -5.10 2.21 2.50; Ta -3.02 -4.70 2.50; Si -2.16 -1.15 -5.61; Si -5.94 -1.10 -1.07; Ta 1.68 3.46 4.81; Si 3.59 4.21 -2.82; Ta -3.98 0.22 4.88; Ta 4.01 -0.60 4.87; Co 1.61 5.28 -3.10; Co 5.36 -1.18 -3.19; Si -2.16 -5.50 -2.42; Co -0.26 -0.08 -6.39; Ta -1.61 -3.85 4.87; Si -5.94 1.02 -2.45; Co -4.02 -4.42 -3.21; Ta 4.26 2.24 4.84; Co -5.86 -1.13 -3.34; Ta -0.89 4.69 4.89; Ta -3.75 3.07 4.89; Ta -4.17 -2.61 4.88; Si 3.48 2.08 -5.65; Ta 5.74 3.03 2.60; Si -0.32 -4.38 -5.50; Si -4.04 2.10 -5.47; Si 7.12 0.10 0.50; Ta 0.04 -0.19 7.15; Co 1.62 -3.28 -6.25; Co 3.48 -0.09 -6.40; Co -2.20 3.13 -6.28; Co 1.59 3.21 -6.46; Si 1.62 0.99 -7.18; Si -0.24 -2.27 -7.13; Si 5.41 3.14 -4.11; Co -2.16 -3.33 -6.39; Si -2.10 1.00 -7.17; Co -4.04 -0.03 -6.49; Ta 0.29 2.65 7.17; Ta -2.56 1.02 7.17; Si 5.33 -1.15 -5.50; Ta 2.61 -1.43 7.18; Si 1.60 5.34 -5.44; Ta -0.19 -3.03 7.19; Si -7.81 -0.27 0.33; Ta 2.86 1.43 7.15; Ta -2.77 -1.82 7.17; Si -0.37 4.30 -6.78; Si -4.02 -4.38 -5.54; Ta 1.91 6.31 4.87; Si -5.89 -1.19 -5.61; Si 3.51 -2.25 -7.12; Si 7.25 -0.09 -3.94; Ta -6.54 1.45 4.89; Ta -7.97 0.70 2.59; Ta -6.78 -1.42 4.85; Ta 6.85 1.02 4.89; Ta -2.32 3.87 7.21; Si -4.02 -2.25 -7.19; Si -0.21 -0.12 -8.68; Si -7.82 -0.05 -4.00; Ta 3.07 4.26 7.16; Co 5.38 3.16 -6.42; Ta -5.35 -0.61 7.19; Si 5.40 0.97 -7.13; Ta 5.45 0.22 7.20; Si 3.53 4.26 -7.17; Ta 0.51 5.49 7.23; Ta -3.02 -4.69 7.19; Si -6.02 1.05 -6.78; Ta -5.14 2.24 7.24; Si -2.13 -5.49 -7.12; Si 1.74 -3.29 -8.52; Si -2.11 3.12 -8.56; Si 3.54 -0.14 -8.66; Si 1.88 3.09 -8.71; Si -3.76 -0.16 -8.71; Si -2.10 -3.40 -8.66; Co 7.27 -0.03 -6.24; Ta 5.68 3.06 7.18; Ta -1.11 1.75 9.44; Ta 1.47 0.63 9.55; Ta -1.33 -1.03 9.55; Co 1.63 0.99 -9.58; Co -0.16 -2.41 -9.50; Co -0.03 4.23 -8.91; Co -2.00 0.95 -9.69; Ta 1.25 -2.32 9.60; Co -7.86 -0.12 -6.29; Si -0.21 2.33 -9.95; Si 1.62 -1.18 -10.08; Ta 4.00 -0.56 9.46; Ta 1.63 3.52 9.57; Ta -1.64 -3.82 9.46; Ta -4.01 0.26 9.57; Si -2.02 -1.35 -10.10; Co 3.63 -2.26 -9.63; Co -5.67 0.97 -8.91; Co -4.01 -2.26 -9.58; Si 5.43 3.13 -8.68; Ta 4.31 2.23 9.55; Ta -3.64 3.08 9.60; Ta -1.00 4.62 9.63; Ta -4.17 -2.62 9.55; Ta -7.95 0.61 7.20; Si 3.62 1.90 -10.10; Si 0.13 -4.65 -9.92; Co 5.48 0.85 -9.50; Si -4.09 1.98 -10.10; Co 3.64 4.21 -9.69; Si 7.37 -0.04 -8.52; Co -2.01 -5.51 -9.63; Si 1.55 5.23 -10.10; Si -7.75 -0.14 -8.56; Si 5.76 -1.39 -9.92; Si -5.84 -0.92 -9.95; Ta -6.75 -1.50 9.44; Si -4.02 -4.43 -10.08; Ta -6.64 1.36 9.63; Ta 6.89 0.94 9.60; Ta -9.28 -0.17 9.60"}, "run_times": ["relaxations with the learned potential PET-MAD, which propose the guest's sites, 3 runs (96 to 184 atoms): 112 to 488 s each on 16 vCPUs (AMD EPYC, Intel Xeon).", "r²SCAN relaxation, 4 runs (96 atoms): 70 to 535 s each on 8 vCPUs (AMD EPYC, Intel Xeon).", "r²SCAN single point, with a search for lower electronic states, in the DFT code, 2 runs (96 atoms): 477 to 2,206 s each on 8 vCPUs (AMD EPYC, Intel Xeon).", "PBEsol stresses of the perfect crystal, for its lattice, in the DFT code (3 atoms): 6 s on 16 vCPUs (AMD EPYC).", "PBEsol single point, with a search for lower electronic states, in the DFT code, 2 runs (96 atoms): 151 to 176 s each on 8 vCPUs (AMD EPYC).", "RPBE stresses of the perfect crystal, for its lattice, in the DFT code (3 atoms): 6 s on 16 vCPUs (AMD EPYC).", "RPBE single point, with a search for lower electronic states, in the DFT code, 2 runs (96 atoms): 163 to 259 s each on 8 vCPUs (AMD EPYC, Intel Xeon).", "r²SCAN relaxation, 9 runs (184 atoms): 422 to 1,570 s each on 16 vCPUs (AMD EPYC, AMD EPYC 9755, Intel Xeon).", "r²SCAN single point, with a search for lower electronic states, in the DFT code, 7 runs (184 atoms): 1,592 to 3,165 s each on 16 vCPUs (AMD EPYC, Intel Xeon).", "PBEsol single point, with a search for lower electronic states, in the DFT code, 4 runs (184 atoms): 47 to 74 s each on one H100.", "PBEsol single point, with a search for lower electronic states, in the DFT code, 2 runs (184 atoms): 32 to 48 s each on one H200.", "RPBE single point, with a search for lower electronic states, in the DFT code, 4 runs (184 atoms): 36 to 54 s each on one H100.", "RPBE single point, with a search for lower electronic states, in the DFT code, 2 runs (184 atoms): 38 to 48 s each on one H200.", "r²SCAN relaxation (184 atoms): 28 s on one H200.", "r²SCAN relaxation, 16 runs (184 atoms): 21 to 50 s each on one H100.", "r²SCAN single point, with a search for lower electronic states, in the DFT code (184 atoms): 106 s on one H200.", "r²SCAN single point, with a search for lower electronic states, in the DFT code, 4 runs (184 atoms): 117 to 146 s each on one H100."]}